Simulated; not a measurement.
{"formula": "InPO4·H2O", "space_group": "P-1", "property": "refractive index and optical absorption", "method": {"name": "r²SCAN by independent particles, moved to HSE06's gap, without excitons, local fields, phonons or spin–orbit coupling", "program": "dft", "known_error": "In our tests on 54 crystals with direct gaps over 1.2 eV, it missed the refractive index measured below the gap by 3% on average, while Abbe numbers were about a quarter too high, and absorption near the edge was often only half the measured."}, "notes": ["The remaining notes are on the crystal's structure and ground state.", "The gap in r²SCAN is typically 20 to 30% too narrow, by our tests."], "structure": {"cell": {"a": 5.453, "b": 5.531, "c": 6.563, "alpha": 97.44, "beta": 94.6, "gamma": 107.34}, "sites": [["In", "2i", 0.1404, 0.232, 0.2204], ["H", "2i", 0.4072, 0.8532, 0.2537], ["H", "2i", 0.4161, 0.8735, 0.7868], ["P", "2i", 0.2316, 0.3762, 0.7447], ["O", "2i", 0.0839, 0.271, 0.5307], ["O", "2i", 0.1392, 0.1604, 0.8816], ["O", "2i", 0.1714, 0.618, 0.8413], ["O", "2i", 0.4232, 0.0365, 0.2651], ["O", "2i", 0.4733, 0.5645, 0.2507]], "relaxed_in": "r²SCAN", "starting_structure": "a measured one from the Crystallography Open Database"}, "values": {"refractive_index_at_long_wavelengths": 1.65, "electronic_permittivity": 2.73, "refractive_index_at_589_nm": 1.67, "refractive_index_at_589_nm_by_polarisation": {"nearly perpendicular to the ab plane": 1.65, "at 28° from a": 1.67, "at 45° from b": 1.68}, "birefringence_at_long_wavelengths": 0.025, "birefringence_at_589_nm": 0.025, "abbe_number": 68, "onset_of_direct_absorption_at_1_per_μm_eV": 6.39, "onset_above_band_gap_eV": 0.86, "onset_of_direct_absorption_at_10_per_μm_eV": 7.18, "direct_absorption_at_589_nm_per_μm": 0, "efficiency_of_an_ideal_solar_cell_0.5_μm_thick_by_direct_absorption_percent": 0.0}, "ground_state": {"method": "r²SCAN", "program": "dft", "energy_above_hull_meV_per_atom": 0, "magnetic_order": "none"}, "notes_on_the_results": {"notes": ["Every transition is moved up by 1.21 eV, which makes the least direct gap 5.68 eV, as in HSE06. The band gap in HSE06 is 5.53 eV, and without phonons nothing is absorbed between the two.", "The transition across r²SCAN's least direct gap, at Γ, is weak: its Kane energy 2|p|²/m is 0.05 eV, as a mean over polarisations. The first transition at that point whose mean Kane energy is 1 eV or more lies 1.26 eV higher.", "Direct absorption that is under 1 per μm, but can still matter in a thick piece, begins at the least direct gap of 5.68 eV.", "Some polarisation reaches 1 per μm at 6.26 eV, and at 6.49 eV all of them do, a spread of 0.24 eV. The first polarisation lies at 18° from c and the last at 30° from a, 80° apart.", "Up to 13 eV, the mean ε₂, smoothed, has peaks of 1.6 at 8.1 eV and 3.2 at 11.5 eV.", "The onsets share the error of HSE06's gap. In our tests on crystals other than halides to which it gave 4 to 6 eV, HSE06 missed 14 measured band gaps by 0.4 eV on average, nearly always too narrow, and 28 edges of absorption by as much, either way."]}, "run_times": {"this_property": ["HSE06 single point with band energies (18 atoms, 36 k-points, bands at 6 k-points): 15 s on 16 vCPUs (AMD EPYC).", "r²SCAN single point with independent-particle optics, 2 runs (18 atoms, 100 k-points): 8 s (1 k-point for the optics, 29 empty bands) and 67 s (45 empty bands) on 16 vCPUs (AMD EPYC).", "Together these used 24 vCPU-minutes."]}}